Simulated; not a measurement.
{"formula": "BaLa2TiN4", "space_group": "Cmcm", "property": "orbital make-up of the electronic states", "method": {"name": "r²SCAN, with Löwdin's projections of the states", "program": "our DFT code", "known_error": "In our tests on 61 crystals, our DFT code and VASP agreed within 0.05 eV on a centre and 1 point on a share nine times in ten, but another choice of orbitals often changes a share by 10 to 60% of itself, and typically moves a centre by 0.1 eV, or by 0.3 for an early metal's d and 0.7 for a metal's p."}, "notes": ["Our DFT code projects the states on free atoms' orbitals, made orthogonal by Löwdin's method, and our own script averages over energy, so counts and shares are approximate.", "A shell's centre is the mean energy of the middle 80% of its filled states, over all its element's atoms, and its marks are the means around their 10% and 90% points. Its count includes its share of the bonds, so a formally empty shell has one too.", "What a shell has below the lowest energy that is counted, as in the 2s bands of N, O and F, is left out, so its count can be short.", "Energies are from the valence-band top, and states are counted down to −12 eV, or −17 for Ba 5p. A shell may have gaps between its marks, so its centre is a mean and needn't be a level. Weight in a distant band can pull a mark far out, and the centre too.", "The shares of the highest filled and the lowest empty state are means over any states that are degenerate with them. Those within 0.3 eV can differ, since a flatter band nearby can outweigh that state.", "The rest of the states lies in shells that aren't named, such as most elements' outer s, or in no orbital, as between the atoms. Most metals' empty p shells aren't projected on, so their neighbours' counts and shares take in part of that weight.", "The empty d shell of Ba is projected on for the shares, and not for the counts.", "The d shells of Ba and La are wide enough to take in part of the neighbours' states, so their weight in the filled states can be too high.", "The f shell of La is empty in the free atom, so its count is mixed in from other states, and its weight in the filled states depends much on the projection.", "r²SCAN puts the empty f levels of La too low, so their share of the lowest empty states can be too high.", "These states are calculated without spin–orbit coupling, which would split Ba 5p.", "The remaining notes are on the crystal's structure and ground state.", "The gap in r²SCAN is typically 20 to 30% too narrow, by our tests."], "structure": {"cell": {"a": 3.668, "b": 12.77, "c": 12.498}, "sites": [["Ba", "4c", 0, 0.1021, 0.25], ["La", "8f", 0, 0.3705, 0.0391], ["Ti", "4c", 0, 0.8266, 0.25], ["N", "4a", 0, 0, 0], ["N", "4c", 0, 0.3981, 0.25], ["N", "8f", 0, 0.2582, 0.6278]], "relaxed_in": "r²SCAN", "starting_structure": "a calculated one from the Alexandria database"}, "values": {"filled_shells": {"Ba 5p": {"electrons_per_atom": 5.9, "centre_eV": -12.56, "lower_mark_eV": -13.4, "upper_mark_eV": -11.7}, "La 5d": {"electrons_per_atom": 1.6, "centre_eV": -1.74, "lower_mark_eV": -6.4, "upper_mark_eV": -0.6}, "La 4f": {"electrons_per_atom": 0.2, "centre_eV": -1.11, "lower_mark_eV": -4.6, "upper_mark_eV": -0.3}, "Ti 3d": {"electrons_per_atom": 2.4, "centre_eV": -2.15, "lower_mark_eV": -4.3, "upper_mark_eV": -1.1}, "N 2p": {"electrons_per_atom": 4.1, "centre_eV": -1.51, "lower_mark_eV": -2.6, "upper_mark_eV": -0.4}}, "shares_within_0.3_eV_of_the_valence_band_top_percent": {"N 2p": 75, "La 5d": 8, "Ba 5d": 3, "La 4f": 3, "Ti 3d": 2, "the rest": 9}, "shares_within_0.3_eV_of_the_conduction_band_bottom_percent": {"La 5d": 58, "Ba 5d": 18, "Ti 3d": 13, "N 2p": 6, "La 4f": 3, "the rest": 3}, "shares_of_the_highest_filled_state_percent": {"N 2p": 79, "La 5d": 6, "Ba 5d": 3, "La 4f": 3, "Ti 3d": 1, "the rest": 8}, "shares_of_the_lowest_empty_state_percent": {"La 5d": 65, "Ba 5d": 28, "N 2p": 2, "Ti 3d": 2, "La 4f": 1, "the rest": 3}}, "ground_state": {"method": "r²SCAN", "program": "our DFT code", "energy_above_hull_meV_per_atom": 35, "magnetic_order": "none"}, "notes_on_the_results": {"notes": ["The highest energy at which Ba 5p holds most of the states is −12.13 eV, with no empty range between that and the next filled states."]}, "run_times": {"this_property": ["Our DFT code, r²SCAN single point with density of states, 2 runs (16 atoms, 147 k-points, 1,280-point k-mesh for the density of states): 39 to 42 s each on 16 vCPUs (AMD EPYC).", "Of these, the runs added for the analysis of the shells (methods run: r²SCAN) used 10 vCPU-minutes.", "Of these, the runs added for the analysis of the band edges (methods run: r²SCAN) used 11 vCPU-minutes.", "A calculation may also rest on runs that weren't added for it."]}}